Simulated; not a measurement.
{"formula": "BN", "space_group": "P6_3/mmc", "property": "Raman spectrum", "method": {"name": "harmonic modes at Γ, from force constants by displacements in r²SCAN+rVV10, and Born charges and Raman tensors by perturbation theory in r²SCAN, with Placzek's formula for a powder's areas at 532 nm and 300 K, off resonance", "program": "The DFT code, with our own scripts for the modes, their symmetries and their areas", "known_error": "In our tests on 40 insulators, half of 110 measured Raman lines were met within 1.4%, and nine in ten within 7%; the line of largest area was the one that is measured strongest in 8 of 10 crystals (whose spectra we took from memory), and no efficiency was set against a measured one."}, "notes": ["Strongest means of largest area. Widths aren't calculated, and a narrow line may stand taller.", "The remaining notes are on the crystal's structure and ground state.", "The gap in r²SCAN+rVV10 is typically 20 to 30% too narrow, by our tests."], "values": {"lines_allowed_by_symmetry": 2, "strongest_line_cm-1": 1371, "strongest_line_percent_of_area": 97, "strongest_line_efficiency_1e-9_per_cm_per_sr": 450, "total_efficiency_1e-9_per_cm_per_sr": 460, "lines": [{"frequency_cm-1": 53, "symmetry": "E2g", "area_percent_of_strongest": 3, "kinetic_energy_and_motion": "N 56%, B 44%"}, {"frequency_cm-1": 1371, "symmetry": "E2g", "area_percent_of_strongest": 100, "kinetic_energy_and_motion": "B 56%, N 44%; stretches B–N"}], "optical_modes_by_where_symmetry_allows_them": {"Raman": "2E2g", "infrared": "A2u + E1u", "neither Raman nor infrared": "2B1g"}, "mean_electronic_permittivity": 3.88}, "measured": ["The measured highest Raman-active phonon that isn't an LO mode is about 1366 cm⁻¹, by Raman spectroscopy, on a single crystal (Giles et al., arXiv:1705.05971, 2017).", "A measured frequency includes anharmonicity, which a harmonic one leaves out, and a mode that the measurement doesn't see can lie higher.", "Measured: electronic permittivity 4.95 (hexagonal (hBN), in the basal plane, optical measurements).", "Measured: electronic permittivity 4.95 (hexagonal, in the basal plane).", "Measured: electronic permittivity 4.95 (hexagonal, along a)."], "structure": {"cell": {"a": 2.501, "c": 6.525}, "sites": [["B", "2c", "1/3", "2/3", 0.25], ["N", "2d", "1/3", "2/3", 0.75]], "relaxed_in": "r²SCAN+rVV10", "starting_structure": "a measured one from the Crystallography Open Database"}, "ground_state": {"method": "r²SCAN+rVV10", "program": "dft", "energy_above_hull_meV_per_atom": 0, "magnetic_order": "none"}, "notes_on_the_results": {"notes": ["This crystal's measured lines, matched by symmetry and order, are from Desrat et al. (arXiv:2509.17026; at 300 K) and as quoted by Cai et al. (arXiv:1108.0154).", "A separate calculation of its harmonic spectrum, by frozen waves, found no imaginary mode at its own wavevectors."]}, "run_times": {"this_property": ["r²SCAN+rVV10 finite-difference Γ-point phonons with their ground state (4 atoms, 324 k-points): 27 s on 4 vCPUs (AMD EPYC).", "r²SCAN DFPT permittivity and Born charges with their ground state (4 atoms, 324 k-points, 400-point k-mesh for the field's response in a reduced basis): 14 s on 4 vCPUs (AMD EPYC).", "r²SCAN DFPT Raman tensors and χ⁽²⁾ with their ground state (4 atoms, 108 k-points, 1,536-point k-mesh for the field's response in a reduced basis): 80 s on 16 vCPUs (Intel Xeon).", "Together these used 24 vCPU-minutes."]}}